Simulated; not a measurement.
{"formula": "KPuSn2Cl8", "space_group": "P-1", "property": "magnetic ground state among collinear orders", "method": {"name": "r²SCAN+rVV10", "program": "dft", "known_error": "On compounds of Ce, Yb and the actinides in our tests, it told rightly whether a magnet has a net moment or is an antiferromagnet in 29 of 41, and gave moments to 30 of 43 that have no magnetic order."}, "notes": ["The moments are spins alone, and a site's is that within a sphere whose radius is about 0.4 of its atom's shortest bond.", "The values with spin–orbit coupling rest on a further run, with no atom moved and the spins started along c. All the others leave it out. A small change in an actinide's spin doesn't show that the coupling matters little.", "A partly filled 5f shell has several states in r²SCAN, and a calculation can end in one that is up to 0.1 eV per atom above the lowest, with another gap and another ranking of the magnetic orders.", "The moments on plutonium are the spins alone, without the orbital moment, which opposes the spin and is usually as large or larger. The real moments on plutonium, and their order, may be quite different, or they may vanish. With five 5f electrons plutonium's real moment is about 1 μB at most, and with six it is zero, so a larger spin here doesn't mean a larger real moment.", "r²SCAN puts the filled 5f levels of plutonium too high and the empty ones too low, so the real gap may be much wider than r²SCAN's, as it was by 1.5 to 2 eV in our tests of three dioxides.", "With spin–orbit coupling a gap in r²SCAN+rVV10 is usually too narrow, so it needn't be nearer the real one than the gap without."], "caution": "Some of these results are doubtful; see the notes after them.", "values": {"magnetic_order": "ferromagnetic", "kind_of_order_is_decided_in_this_method": false, "net_moment_μB_per_formula_unit": 5.0, "magnetisation_T": 0.16, "site_moments_μB": {"Pu": 4.72}, "with_spin_orbit": {"sizes_of_spin_moments_μB": {"Pu": 4.55}, "net_spin_moment_μB_per_formula_unit": 4.85}, "without_it_on_the_same_k_points": {"sizes_of_spin_moments_μB": {"Pu": 4.72}, "net_spin_moment_μB_per_formula_unit": 5.0}, "list_of_orders": [{"order": "spins opposed in all of the Pu–Pu pairs at 5.96 Å, none at 6.71 Å and none at 9.13 Å", "energy_meV_per_magnetic_atom": -0.1}, {"order": "spins opposed in all of the Pu–Pu pairs at 5.96 Å, all at 6.71 Å and all at 9.13 Å", "energy_meV_per_magnetic_atom": -0.1}, {"order": "parallel spins", "energy_meV_per_magnetic_atom": 0}, {"order": "spins opposed in none of the Pu–Pu pairs at 5.96 Å, all at 6.71 Å and none at 9.13 Å", "energy_meV_per_magnetic_atom": 0.0}]}, "structure": {"cell": {"a": 5.965, "b": 6.706, "c": 9.13, "alpha": 86.59, "beta": 88.27, "gamma": 89.82}, "sites": [["K", "1a", 0, 0, 0], ["Pu", "1b", 0, 0, 0.5], ["Sn", "2i", 0.5302, 0.501, 0.2432], ["Cl", "2i", 0.2185, 0.8183, 0.2778], ["Cl", "2i", 0.2547, 0.3384, 0.4573], ["Cl", "2i", 0.2727, 0.88, 0.7244], ["Cl", "2i", 0.2594, 0.3738, 0.0625]], "relaxed_in": "r²SCAN+rVV10", "starting_structure": "a calculated one from the Alexandria database"}, "ground_state": {"method": "r²SCAN+rVV10", "program": "dft", "energy_above_hull_meV_per_atom": 65}, "notes_on_the_results": {"notes": ["By their coarse meshes of k-points, the list's energies can be several meV off.", "The lowest orders that were compared lie within 1 meV per magnetic atom of each other, so in this method the crystal would order only below about 10 K, if at all, unless other pairs of spins couple more strongly.", "The magnetic order is undecided, since the lowest states are too close to rank with confidence. One of them has opposed spins and no net moment, and the values are for another.", "This is the lowest state found from 12 collinear starts. The list's distances and energies, per Pu, are from rougher runs with fewer k-points, on the structure relaxed from parallel spins. With the full k-points, and relaxed only where that promised a gain, the best other state lies 0.1 meV per Pu higher. The list leaves out further states, from 0.0 up."]}}